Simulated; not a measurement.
{"formula": "SiC", "crystal": "4H-SiC", "space_group": "P6_3mc", "property": "how much a point defect lowers the lattice thermal conductivity", "of": {"defect": "Ga on C's site", "site": "2b (0.3333, 0.6667, 0.4381)", "charge": -1, "unpaired_electrons": 0, "guest's_distance_from_that_site_in_r²SCAN_Å": 0.0, "masses_amu": {"Ga": 69.7, "C": 12.0}, "1e20_per_cm3_as_percent_of_the_atoms": 0.1}, "series": ["Defects on C's site in 4H-SiC, at a charge of −1, as scatterers of heat", "Ga on C's site in 4H-SiC, at each charge, as a scatterer of heat", "Ga on C's site in different crystals, at a charge of −1, as a scatterer of heat"], "method": {"programs": "VASP 6.6.1 for the forces, phono3py 4.13 for three-phonon scattering and the Boltzmann equation, FourPhonon 1.3 for four-phonon scattering, and our own scripts for the sum over the three lowest branches, isotope scattering (by Tamura's formula), relaxations, force constants and T-matrix", "steps": ["The defect's spin and starting structure were taken from a separate search of ours in VASP, among several structures. By that search's energies in r²SCAN, set against HSE06's band edges, this is its stable charge for Fermi levels from 1.8 to 3.14 eV above the valence-band top, in a gap of 3.14 eV.", "It was relaxed in r²SCAN in supercells of 72 and 256 sites, and from r²SCAN's structure in HSE06 and in PBEsol in 72, each at that method's own lattice constants, in a uniform background charge. Since one k-point can distort a defect in the small supercell, r²SCAN relaxed it there with 3 symmetric ones, and the force that one alone then leaves was taken out of the other two methods' relaxations. Its distances and stretching constants are given for the large supercell in r²SCAN, and for the small one in the other two.", "In each of those, force constants were calculated for the guest and its first neighbours, and for any far-moved or spin-bearing atoms and their neighbours, by moves of ±0.02 Å, with symmetry used for equivalent atoms. In r²SCAN's small supercell that was done for the nearest 17 atoms, out to about the second neighbours, and every method takes the outer ones' part from there. HSE06 and PBEsol take the change from the small supercell to the large one from r²SCAN. Further out, to about 8 Å, the change in the force constants comes from the defect's strain and the pure crystal's third-order constants.", "Each phonon's rate of scattering is the T-matrix's, which holds to all orders for one defect in an endless crystal (after Mingo and others, 2010). It's averaged over the defect's orientations, multiplied by the concentration, and added to the phonon's other rates. A rate that is given for a frequency is a weighted mean over the phonons within about 12% of it, each scaled to it as the fourth power (or within about 20% and as the square, for the pure crystal's). So near a sharp resonance it can be far from the rate at that very frequency. Mass and bonds interfere, so their separate parts don't add up to the whole. A resonance here is a frequency at which one scattering channel's phase shift rises through an odd multiple of π/2, where that channel scatters as strongly as it can. It may be sharp or very broad, and is counted only if the shift goes on by at least 0.1π before it falls back. The shifts are found with the crystal's spectrum smoothed over about 0.2% of its highest frequency, so a resonance that needs a sharper feature of that spectrum, such as a flat band's edge, isn't counted. In 200 tests on coarser grids of frequencies and wavevectors, 96% gave the same result within 3%. In the others the lowest resonance moved by up to 60%, or was found on only one grid.", "The pure crystal was relaxed in each method, at 0 K and with no thermal expansion. HSE06's was relaxed in r²SCAN with the hybrid's change in the forces and stress added, as found in a supercell of 72 atoms.", "Its harmonic force constants come from moving each atom by ±0.02 Å, in r²SCAN in a supercell of 256 atoms. HSE06's and PBEsol's are those, plus the method's own difference from r²SCAN in 72 atoms. Each supercell has one k-point, away from Γ, and a cutoff of 420 eV. The dipoles' long-range part has VASP's Born charges in PBEsol, and the electronic permittivity in r²SCAN from our DFT code. It's multiplied by 1.02 in HSE06 and 0.92 in PBEsol, as fitted to their distant force constants.", "Its third- and fourth-order constants were fitted to the forces in small, randomly shaken supercells, in r²SCAN and in PBEsol. HSE06 has no fit of its own. It takes r²SCAN's, with the third order multiplied by 1.03, the ratio of the two methods' cubic forces in one shaken supercell.", "The conductivity is the lattice's alone, with three-phonon, four-phonon and natural isotope scattering, and is a mean over directions unless one is named. Relaxation times were summed over a mesh of 3,703 wavevectors, except in the three lowest branches, which our own script summed over 6,000 distinct ones that crowd towards Γ. There the three- and four-phonon rates are interpolated, with the three-phonon ones near Γ calculated on meshes two and four times as fine. For longer waves than were calculated, both are taken to fall as the square of the frequency. What the full solution of the Boltzmann equation adds to the relaxation times' result was taken from a mesh of 1,125 wavevectors, and the tunnelling between branches was added."], "known_error": "This method missed our pass mark against measurements at 300 K. For 11 impurities that give few free carriers, r²SCAN's added thermal resistivity is typically off by a factor of 1.6, either way, where the mark was 1.5. The worst three are off by 2.5 to 3, and the conductivity itself typically by 22%. Of 21 pairs of their samples that differ clearly, 15 are in the right order. A twelfth impurity gave no result. It's much worse for dopants that give free carriers. For five in Si, 3C-SiC and GaN, the measured added resistivity is typically four times r²SCAN's, and can be far more, probably because the carriers' own scattering is left out. So these values aren't those of a crystal with that many free carriers. The change in the force constants is cut off beyond the nearest atoms, in every method alike. Against r²SCAN's own forces for a frozen sound wave, on ten dopants, that put the bonds' part of the scattering off by about 10% in the middle of the acoustic band, and by a typical factor of 1.5 (2.7 at worst) at the lowest frequencies tested, either way. Against published calculations of 12 defects, r²SCAN's added resistivity is within 40% for nine. For three shallow dopants it's about two to four times smaller than theirs, which we haven't explained."}, "results": {"r²SCAN": {"mean_conductivity_at_300_K_without_free_carriers_W_per_m_K": {"pure": 412, "1e17 per cm³": 409, "1e18 per cm³": 389, "1e19 per cm³": 307, "1e20 per cm³": 164, "1e21 per cm³": 58.8}, "defects_per_cm3_that_lower_it_by": {"a tenth": 2.2e+18, "half": 5.1e+19}, "with_1e20_defects_per_cm3": {"fall_at_300_K_percent": 60, "added_thermal_resistivity_at_300_K_m_K_per_kW": 3.7, "conductivity_at_300_K_with_part_of_the_scattering_W_per_m_K": {"the change of mass alone": 194, "the change of the bonds alone": 259}, "other_conductivities_W_per_m_K": {"across c, at 300 K": {"pure": 438, "with_defects": 167}, "along c, at 300 K": {"pure": 360, "with_defects": 158}, "at 200 K": {"pure": 898, "with_defects": 266}, "at 400 K": {"pure": 260, "with_defects": 122}, "at 600 K": {"pure": 150, "with_defects": 84.3}, "with boundaries that limit free paths to 20 nm, at 300 K": {"pure": 32.1, "with_defects": 23.9}, "with boundaries that limit free paths to 100 nm, at 300 K": {"pure": 93.8, "with_defects": 48.8}, "with boundaries that limit free paths to 1000 nm, at 300 K": {"pure": 233, "with_defects": 82.8}}, "below_which_half_of_the_heat_is_carried_by_relaxation_times_at_300_K": {"frequency_THz": {"pure": 5.1}, "free_path_nm": {"pure": 700}}, "mean_scattering_rates_of_phonons_at_300_K_per_ns": {"2 THz": {"by_the_defects": 0.58, "by_their_mass_alone": 0.34, "by_their_bonds_alone": 0.13, "in_the_pure_crystal": 1.9}, "3 THz": {"by_the_defects": 4.7, "by_their_mass_alone": 2.1, "by_their_bonds_alone": 0.68, "in_the_pure_crystal": 6.6}, "4 THz": {"by_the_defects": 41, "by_their_mass_alone": 9.7, "by_their_bonds_alone": 2.3, "in_the_pure_crystal": 6.6}, "6 THz": {"by_the_defects": 190, "by_their_mass_alone": 150, "by_their_bonds_alone": 18, "in_the_pure_crystal": 22}, "8 THz": {"by_the_defects": 110, "by_their_mass_alone": 120, "by_their_bonds_alone": 160, "in_the_pure_crystal": 30}, "12 THz": {"by_the_defects": 110, "by_their_mass_alone": 60, "by_their_bonds_alone": 98, "in_the_pure_crystal": 100}}}, "lowest_resonance": {"frequency_THz": 5.2}, "the_guest's_neighbours": [{"to": "3 Si", "distance_Å": 2.13, "stretching_constant_eV_per_Å2": 17.3}, {"to": "1 Si", "distance_Å": 2.15, "stretching_constant_eV_per_Å2": 15.6}], "C's_neighbours_in_the_pure_crystal": [{"to": "3 Si", "distance_Å": 1.88, "stretching_constant_eV_per_Å2": 10.3}, {"to": "1 Si", "distance_Å": 1.89, "stretching_constant_eV_per_Å2": 9.6}], "principal_stiffnesses_against_moving_that_atom_alone_eV_per_Å2": {"Ga": [25.0, 26.5, 26.5], "C in the pure crystal": [25.0, 25.5, 25.5]}}, "HSE06": {"mean_conductivity_at_300_K_without_free_carriers_W_per_m_K": {"pure": 454, "1e17 per cm³": 450, "1e18 per cm³": 423, "1e19 per cm³": 326, "1e20 per cm³": 169, "1e21 per cm³": 59.7}, "defects_per_cm3_that_lower_it_by": {"a tenth": 1.7e+18, "half": 4.3e+19}, "with_1e20_defects_per_cm3": {"fall_at_300_K_percent": 63, "added_thermal_resistivity_at_300_K_m_K_per_kW": 3.7, "conductivity_at_300_K_with_part_of_the_scattering_W_per_m_K": {"the change of mass alone": 205, "the change of the bonds alone": 268}, "other_conductivities_W_per_m_K": {"across c, at 300 K": {"pure": 482, "with_defects": 172}, "along c, at 300 K": {"pure": 396, "with_defects": 163}, "at 200 K": {"pure": 973, "with_defects": 270}, "at 400 K": {"pure": 287, "with_defects": 127}, "at 600 K": {"pure": 165, "with_defects": 88.5}, "with boundaries that limit free paths to 20 nm, at 300 K": {"pure": 33.0, "with_defects": 24.3}, "with boundaries that limit free paths to 100 nm, at 300 K": {"pure": 98.2, "with_defects": 49.9}, "with boundaries that limit free paths to 1000 nm, at 300 K": {"pure": 251, "with_defects": 84.3}}, "below_which_half_of_the_heat_is_carried_by_relaxation_times_at_300_K": {"frequency_THz": {"pure": 5.1}, "free_path_nm": {"pure": 820}}, "mean_scattering_rates_of_phonons_at_300_K_per_ns": {"2 THz": {"by_the_defects": 0.62, "by_their_mass_alone": 0.34, "by_their_bonds_alone": 0.15, "in_the_pure_crystal": 1.8}, "3 THz": {"by_the_defects": 5.2, "by_their_mass_alone": 2.1, "by_their_bonds_alone": 0.79, "in_the_pure_crystal": 6.0}, "4 THz": {"by_the_defects": 50, "by_their_mass_alone": 9.7, "by_their_bonds_alone": 2.7, "in_the_pure_crystal": 5.9}, "6 THz": {"by_the_defects": 150, "by_their_mass_alone": 150, "by_their_bonds_alone": 23, "in_the_pure_crystal": 20}, "8 THz": {"by_the_defects": 120, "by_their_mass_alone": 120, "by_their_bonds_alone": 180, "in_the_pure_crystal": 30}, "12 THz": {"by_the_defects": 120, "by_their_mass_alone": 59, "by_their_bonds_alone": 100, "in_the_pure_crystal": 91}}}, "lowest_resonance": {"frequency_THz": 5.0}, "the_guest's_neighbours": [{"to": "3 Si", "distance_Å": 2.12, "stretching_constant_eV_per_Å2": 18.2}, {"to": "1 Si", "distance_Å": 2.14, "stretching_constant_eV_per_Å2": 16.1}], "C's_neighbours_in_the_pure_crystal": [{"to": "3 Si", "distance_Å": 1.88, "stretching_constant_eV_per_Å2": 10.8}, {"to": "1 Si", "distance_Å": 1.89, "stretching_constant_eV_per_Å2": 10.1}], "principal_stiffnesses_against_moving_that_atom_alone_eV_per_Å2": {"Ga": [24.9, 26.2, 26.2], "C in the pure crystal": [25.8, 26.3, 26.3]}}, "PBEsol": {"mean_conductivity_at_300_K_without_free_carriers_W_per_m_K": {"pure": 415, "1e17 per cm³": 410, "1e18 per cm³": 383, "1e19 per cm³": 293, "1e20 per cm³": 153, "1e21 per cm³": 54.4}, "defects_per_cm3_that_lower_it_by": {"a tenth": 1.5e+18, "half": 4.1e+19}, "with_1e20_defects_per_cm3": {"fall_at_300_K_percent": 63, "added_thermal_resistivity_at_300_K_m_K_per_kW": 4.1, "conductivity_at_300_K_with_part_of_the_scattering_W_per_m_K": {"the change of mass alone": 189, "the change of the bonds alone": 240}, "other_conductivities_W_per_m_K": {"across c, at 300 K": {"pure": 440, "with_defects": 155}, "along c, at 300 K": {"pure": 363, "with_defects": 147}, "at 200 K": {"pure": 888, "with_defects": 242}, "at 400 K": {"pure": 262, "with_defects": 115}, "at 600 K": {"pure": 151, "with_defects": 79.8}, "with boundaries that limit free paths to 20 nm, at 300 K": {"pure": 31.6, "with_defects": 23.3}, "with boundaries that limit free paths to 100 nm, at 300 K": {"pure": 92.0, "with_defects": 47.0}, "with boundaries that limit free paths to 1000 nm, at 300 K": {"pure": 230, "with_defects": 78.2}}, "below_which_half_of_the_heat_is_carried_by_relaxation_times_at_300_K": {"frequency_THz": {"pure": 4.9}, "free_path_nm": {"pure": 850}}, "mean_scattering_rates_of_phonons_at_300_K_per_ns": {"2 THz": {"by_the_defects": 0.78, "by_their_mass_alone": 0.4, "by_their_bonds_alone": 0.2, "in_the_pure_crystal": 2.2}, "3 THz": {"by_the_defects": 7.3, "by_their_mass_alone": 2.6, "by_their_bonds_alone": 1.0, "in_the_pure_crystal": 6.0}, "4 THz": {"by_the_defects": 110, "by_their_mass_alone": 12, "by_their_bonds_alone": 3.7, "in_the_pure_crystal": 5.8}, "6 THz": {"by_the_defects": 97, "by_their_mass_alone": 190, "by_their_bonds_alone": 38, "in_the_pure_crystal": 23}, "8 THz": {"by_the_defects": 130, "by_their_mass_alone": 90, "by_their_bonds_alone": 170, "in_the_pure_crystal": 35}, "12 THz": {"by_the_defects": 120, "by_their_mass_alone": 63, "by_their_bonds_alone": 100, "in_the_pure_crystal": 100}}}, "lowest_resonance": {"frequency_THz": 4.7}, "the_guest's_neighbours": [{"to": "3 Si", "distance_Å": 2.13, "stretching_constant_eV_per_Å2": 16.8}, {"to": "1 Si", "distance_Å": 2.15, "stretching_constant_eV_per_Å2": 14.8}], "C's_neighbours_in_the_pure_crystal": [{"to": "3 Si", "distance_Å": 1.88, "stretching_constant_eV_per_Å2": 10.4}, {"to": "1 Si", "distance_Å": 1.9, "stretching_constant_eV_per_Å2": 9.7}], "principal_stiffnesses_against_moving_that_atom_alone_eV_per_Å2": {"Ga": [22.8, 24.1, 24.1], "C in the pure crystal": [23.9, 24.5, 24.5]}}}, "agreement": "At 300 K, 1e20 of these defects per cm³ lower the mean conductivity by 60% in r²SCAN, 63% in HSE06 and 63% in PBEsol. So the methods agree closely on the added resistivity, whose largest value is 1.12 times the smallest. Beside that of the C that it replaces, the guest's mean stiffness is 3% higher in r²SCAN, 1% lower in HSE06 and 3% lower in PBEsol, so they disagree on that change's sign. In every method the change of mass alone scatters more than that of the bonds. The lowest resonance is at 5.2 THz in r²SCAN, 5.0 THz in HSE06 and 4.7 THz in PBEsol.", "structure": {"host": {"cell_in_Å": {"r²SCAN": {"a": 3.076, "c": 10.071}, "HSE06": {"a": 3.069, "c": 10.048}, "PBEsol": {"a": 3.079, "c": 10.08}}, "sites_in_r²SCAN": [["Si", "2a", 0.0, 0.0, 0.0], ["Si", "2b", 0.3333, 0.6667, 0.25], ["C", "2a", 0.0, 0.0, 0.1874], ["C", "2b", 0.3333, 0.6667, 0.4381]], "starting_structure": "a calculated one from the Alexandria database"}, "the_guest's_place_in_r²SCAN_as_fractions_of_the_cell": [0.334, 0.667, 0.438], "nearby_atoms_in_r²SCAN_in_Å_from_the_guest_with_x_along_a_and_y_in_the_plane_of_a_and_b": [["Ga", 0.0, 0.0, 0.0], ["Si", 0.0, -2.0, 0.72], ["Si", -1.73, 1.0, 0.72], ["Si", 1.73, 1.0, 0.72], ["Si", 0.0, 0.0, -2.15], ["C", -1.58, 2.73, 0.0], ["C", 1.57, -2.74, 0.0], ["C", 3.16, 0.01, 0.0], ["C", 1.59, 2.73, 0.0], ["C", -3.16, 0.01, 0.0], ["C", -1.57, -2.74, 0.0], ["C", 0.0, -1.83, 2.6], ["C", -1.58, 0.91, 2.6], ["C", 1.58, 0.91, 2.6], ["C", 0.0, -1.83, -2.61], ["C", -1.58, 0.91, -2.61], ["C", 1.58, 0.91, -2.61]]}, "notes": {"on all the methods": ["These values are for this defect alone, spread at random, with no clusters or precipitates. The higher concentrations may be far more than the crystal can dissolve.", "A charged defect comes with free carriers or with other defects that balance its charge, and their own scattering is left out, as is any heat that carriers conduct. For a shallow dopant, the free carriers can scatter more than the dopant does.", "The charge's pull on the ions is included only within the supercell. In 16 tests in r²SCAN, carrying it on to 11 Å by Coulomb's law typically raised the added resistivity by about 10% (from −4 to +21%), so it's probably a little low here, unless other charges screen that pull. The rates at the lowest frequencies typically rose by half, and at most nearly threefold, while some others fell. In 56 more tests it moved the lowest resonance by over 10% in about a tenth, and at most by a factor of two.", "Spin–orbit coupling is left out.", "In r²SCAN, the added resistivity at 1e20 per cm³ changes by 3.2% without the finest mesh of wavevectors, by relaxation times, and by 4.1% if the second neighbours' own force constants come from the strain alone.", "The pure crystal's own force constants and scattering rates were calculated once beforehand, in 392 core-hours, which the runs below leave out.", "VASP prints its BRMIX warning once in a charged cell's first, rough run, since that starts from neutral atoms' density. That one is harmless."]}, "run_times": ["r²SCAN relaxation in VASP, 2 runs (72 to 256 atoms): 498 to 2,947 s each on 32 vCPUs (AMD EPYC, Intel Xeon).", "r²SCAN relaxation in VASP (72 atoms): 482 s on 16 vCPUs (AMD EPYC).", "r²SCAN force constants in VASP (72 atoms): 1,303 s on 16 vCPUs (AMD EPYC).", "the change in the force constants, and the supercell's stability, 4 runs: 1 to 3 s each on 4 vCPUs (AMD EPYC).", "r²SCAN force constants in VASP, 3 runs (256 atoms): 1,707 to 2,269 s each on 32 vCPUs (AMD EPYC).", "the T-matrix, and the Boltzmann equation in phono3py, 3 runs: 246 to 266 s each on 16 vCPUs (Intel Xeon).", "the scattering's phase shifts, for any resonances, 3 runs: 81 to 88 s each on 16 vCPUs (AMD EPYC, Intel Xeon).", "HSE06 relaxation in VASP (72 atoms): 296 s on 16 vCPUs (AMD EPYC).", "HSE06 force constants in VASP (72 atoms): 1,336 s on 16 vCPUs (AMD EPYC).", "PBEsol relaxation in VASP (72 atoms): 75 s on 16 vCPUs (AMD EPYC).", "PBEsol force constants in VASP (72 atoms): 281 s on 16 vCPUs (AMD EPYC)."]}